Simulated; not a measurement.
{"formula": "GeV4Se4S4", "space_group": "F-43m", "property": "a calculation that gave no result", "of": {"calculation": "the phonons' Boltzmann equation", "settings": {"functional": "r2SCAN", "temperature": 300, "grain": 100}}, "method": {"name": "the phonons' Boltzmann equation, for the crystal as relaxed in r²SCAN", "program": "dft"}, "notes": ["The remaining notes are on the crystal's structure and ground state.", "r²SCAN can choose the wrong magnetic order, or give one to a crystal that really has none."], "caution": "The crystal's structure or ground state is in some doubt; see the notes after the results.", "structure": {"cell": {"a": 10.149}, "sites": [["Ge", "4a", 0, 0, 0], ["V", "16e", 0.3968, 0.3968, 0.3968], ["Se", "16e", 0.1358, 0.1358, 0.1358], ["S", "16e", 0.6225, 0.6225, 0.6225]], "relaxed_in": "r²SCAN", "starting_structure": "a calculated one from the Open Quantum Materials Database"}, "ground_state": {"method": "r²SCAN", "program": "dft", "energy_above_hull_meV_per_atom": 9, "magnetic_order": "antiferromagnetic", "kind_of_order_is_decided_in_this_method": false}, "notes_on_the_results": {"notes": ["The conductivity isn't settled, since in 6 of the 15 pairs of displaced supercells the electrons settled with other magnetic moments than the crystal's at rest.", "The remaining notes are on the crystal's structure and ground state.", "The magnetic order is undecided, since the states that were compared may fill their orbitals differently.", "In its magnetic order, a distortion strains the crystal by up to 1.0% and shifts atoms by up to 0.02 Å, which is averaged out in the structure that is given.", "Calculated moments can open a gap as narrow as this crystal's in one that is really a metal, as r²SCAN's do in TaSe₂, though a real gap may also be wider."]}, "run_times": {"this_calculation": ["Drawing of randomly displaced supercells: 2 s on 4 vCPUs (AMD EPYC).", "r²SCAN single point, 34 runs (spin-polarised): from 2.1 min (78 atoms, 12 k-points) to 11 min (130 atoms, 20 k-points) on 16 vCPUs (AMD EPYC), summing to 3.6 h.", "Together these used 58 vCPU-hours."]}}